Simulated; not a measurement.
{"formula": "Na8VP4", "space_group": "Fd-3m", "property": "relaxed structure and formation energy", "method": {"name": "r²SCAN", "program": "dft", "known_error": "On magnetic metals in our tests, it missed measured formation enthalpies by 0.08 eV per atom and volumes by 2% on average. Its competing phases and elements may have used any of our builds. Put on one zero, their energies agreed within 0.13 meV per atom in nine of ten, but about one magnetic run in fifty ended in another state."}, "notes": ["A learned potential took the relaxation's first steps, and DFT finished it. No distortion of lower symmetry was looked for, except any that an order of spins or orbitals brings, so the crystal may be unstable against one.", "The hull is built from a list of measured and predicted phases of these elements, in the same method. Most of those were relaxed by a learned potential and then loosely by DFT, which in a few left the potential's cell as it was.", "In our tests the cohesive energies of 22 transition metals missed by 0.4 eV per atom on average, and a compound carries its elements' errors in proportion.", "A label such as Na1 counts that element's sites, in the structure's order.", "The formation energy is relative to bcc Na, bcc V and black P (measured enthalpies usually start from red P or else from white P, which lies higher).", "Our list of phases has no other structure of this formula, so none was compared.", "r²SCAN can give a metal moments that are too large, or that the real one lacks, and can choose the wrong order."], "caution": "Some of these results are doubtful; see the notes after them.", "structure": {"origin_choice": 2, "cell": {"a": 13.319}, "sites": [["Na", "16c", 0, 0, 0], ["Na", "48f", 0.4044, 0.125, 0.125], ["V", "8a", 0.125, 0.125, 0.125], ["P", "32e", 0.2273, 0.2273, 0.2273]], "relaxed_in": "r²SCAN", "before_relaxation": {"source": "a guess, made by putting other elements into another crystal's structure, and relaxing or resizing it with learned potentials", "space_group": "Fd-3m", "origin_choice": 2, "cell": {"a": 13.371}, "sites": [["Na", "16c", 0, 0, 0], ["Na", "48f", 0.4025, 0.125, 0.125], ["V", "8a", 0.125, 0.125, 0.125], ["P", "32e", 0.2264, 0.2264, 0.2264]]}}, "values": {"formation_energy_eV_per_atom": -0.547, "energy_above_hull_meV_per_atom": 0, "cohesive_energy_eV_per_atom": 2.61, "band_gap_eV": 0.0, "states_at_fermi_level_per_eV_per_atom": 0.17, "unenhanced_sommerfeld_coefficient_mJ_per_K2_per_mol_of_atoms": 0.4, "density_g_per_cm3": 2.02, "volume_Å3_per_atom": 22.72, "magnetic_order": "ferromagnetic", "kind_of_order_is_decided_in_this_method": true, "net_moment_μB_per_formula_unit": 1.0, "dimensions_of_bonding": 3, "is_polar": false, "nearest_neighbours_Å": {"V–P": 2.36, "Na–V": 2.88, "Na–P": 2.95}, "neighbours": {"Na1": "2 V at 2.88 Å, 6 P at 3.06 Å and 6 Na at 3.13 Å [NaP₆ octahedron, angles 78 to 102°]", "Na2": "4 P (2 at 2.95 and 2 at 3.05 Å) and 2 Na at 3.13 Å [NaP₄, with angles of 78, 105 and 142°]", "V": "4 P at 2.36 Å and 4 Na at 2.88 Å [VP₄ tetrahedron]", "P": "1 V at 2.36 Å and 9 Na (3 at 2.95, 3 at 3.05 and 3 at 3.06 Å)"}, "lowest_mixture_of_other_formulas": [{"formula": "Na3P", "space_group": "P6_3/mmc", "share_of_atoms": 0.747, "formation_energy_eV_per_atom": -0.469, "structure_is_from": "the Materials Project"}, {"formula": "VP", "space_group": "P6_3/mmc", "share_of_atoms": 0.154, "formation_energy_eV_per_atom": -0.918, "structure_is_from": "the Materials Project"}, {"formula": "Na5P4", "space_group": "C2/m", "share_of_atoms": 0.099, "formation_energy_eV_per_atom": -0.513, "structure_is_by_analogy": true}], "energy_above_that_mixture_meV_per_atom": -4}, "notes_on_the_results": {"notes": ["The states at the Fermi level are averaged over about 0.1 eV. Its bands overlap so little that this average may be what gives it most of them, so they and the Sommerfeld coefficient are only rough.", "Through its 6 P, Na1 shares faces with 6 Na and 2 V, edges with 6 Na, and corners with 18 Na (Na–P–Na 129 to 149°). Through its 4 P, Na2 shares faces with 2 Na, edges with 4 Na and 1 V, and corners with 18 Na (Na–P–Na 90 to 149°) and 2 V. Through its 4 P, V shares faces with 4 Na, edges with 6 Na, and corners with 12 Na.", "The relaxed crystal is itself among the listed phases, one built by analogy with a form of Na₈TiAs₄.", "It has no gap, as the valence and conduction bands overlap, by at least 0.03 eV.", "Its bands, in r²SCAN, touch or overlap only slightly, and that functional can close a real gap."]}, "run_times": {"relaxation_and_ground_state": ["The learned potential PET-OMat, first guess at the structure, which DFT may not use (26 atoms): 8 s on 4 vCPUs (AMD EPYC).", "r²SCAN single point, 2 runs (26 atoms): 15 s (5×5×5 k-mesh, light settings) and 17 s (16 k-points, spin-polarised) on 4 vCPUs (Intel Xeon).", "r²SCAN single point, 9 runs (spin-polarised): from 9 s (26 atoms, 128 k-points, light settings) to 84 s (52 atoms, 108 k-points) on 16 vCPUs (Intel Xeon), summing to 3.7 min.", "r²SCAN relaxation, 2 runs (26 atoms, spin-polarised): 16 s (3×3×3 k-mesh, 5 steps) and 18 s (4×4×4 k-mesh, 2 steps) on 16 vCPUs (Intel Xeon).", "r²SCAN single point with band energies, 4 runs (26 atoms, 6×6×6 k-mesh, spin-polarised): from 21 s (bands at 23 k-points) to 81 s (bands at 71 k-points) on 16 vCPUs (Intel Xeon), summing to 2.8 min.", "Together these used 1.9 vCPU-hours."]}}